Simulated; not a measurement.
{"formula": "BaSrSi", "space_group": "Pnma", "property": "Bader charges", "method": {"name": "r²SCAN, with Bader's analysis of the density", "program": "our DFT code", "known_error": "In our tests on over 100 crystals, our DFT code's and VASP's mean charges of an element differed by 0.01 e in the median, and by about 0.3 e at most, in perchlorates, where our DFT code's match a calculation with all the electrons."}, "notes": ["A Bader charge is not an oxidation state: in a salt it's usually smaller, and in an alloy it also counts how the atoms share the space.", "Our own script averages the atoms' charges, and gives any maximum of the density on a bond between two like atoms of a non-metal or metalloid to those atoms."], "structure": {"cell": {"a": 8.121, "b": 5.326, "c": 10.083}, "sites": [["Ba", "4c", 0.1496, 0.25, 0.0822], ["Sr", "4c", 0.0128, 0.25, 0.6653], ["Si", "4c", 0.2355, 0.25, 0.4001]], "relaxed_in": "r²SCAN", "starting_structure": "a calculated one from the Alexandria database"}, "values": {"mean_charges_e": {"Ba": 1.05, "Sr": 1.28, "Si": -2.33}, "mean_basin_volumes_Å3": {"Ba": 31.8, "Sr": 24.7, "Si": 52.5}}, "ground_state": {"method": "r²SCAN", "program": "our DFT code", "energy_above_hull_meV_per_atom": 62, "magnetic_order": "none"}, "notes_on_the_results": {"notes": ["The remaining notes are on the crystal's structure and ground state.", "The crystal lies 62 meV per atom above another structure of this formula, one built by analogy with a form of BaCaSi, in space group Pnma too but with its atoms arranged differently.", "At its size, the gap in r²SCAN is typically 20 to 40% too narrow, by our tests, and can be under half the real one."]}, "run_times": {"this_property": ["Our DFT code, r²SCAN single point with Bader charges (12 atoms, 90 k-points): 22 s on 4 vCPUs (AMD EPYC)."]}}